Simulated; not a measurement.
{"formula": "Ag2CO3", "space_group": "C2/c", "property": "refractive index and optical absorption", "method": {"name": "r²SCAN+rVV10 by independent particles, moved to HSE06's gap, without excitons, local fields, phonons or spin–orbit coupling", "program": "dft", "known_error": "In our tests on 54 crystals with direct gaps over 1.2 eV, it missed the refractive index measured below the gap by 3% on average, while Abbe numbers were about a quarter too high, and absorption near the edge was often only half the measured."}, "notes": ["Local fields, which are strong in a molecule or a molecular ion, would lower the index most along its bonds, and can halve the birefringence, though they hardly changed a carbonate's.", "The onsets share the error of HSE06's gap. In our tests on 80 compounds of Cu or Ag, HSE06 missed the measured gap by 0.35 eV on average, and was usually too narrow.", "Coordinates of k are in the reciprocal axes of the conventional cell.", "The remaining notes are on the crystal's structure and ground state.", "r²SCAN+rVV10 puts Cu's and Ag's filled d levels too high, so such a compound's gap is typically 0.8 to 1.5 eV too narrow, and can close."], "caution": "Some of these results are doubtful; see the notes after them.", "structure": {"cell": {"a": 8.411, "b": 5.643, "c": 6.33, "beta": 100.13}, "sites": [["Ag", "8f", 0.1642, 0.0366, 0.4438], ["C", "4e", 0, 0.5168, 0.25], ["O", "4e", 0, 0.2879, 0.25], ["O", "8f", 0.1277, 0.3697, 0.8346]], "relaxed_in": "r²SCAN+rVV10", "starting_structure": "a calculated one from the Alexandria database"}, "values": {"refractive_index_at_long_wavelengths": 1.98, "electronic_permittivity": 3.91, "refractive_index_at_589_nm": 2.03, "refractive_index_at_589_nm_by_polarisation": {"at 14° from c": 1.89, "at 24° from a": 2.08, "along b": 2.1}, "birefringence_at_long_wavelengths": 0.184, "birefringence_at_589_nm": 0.205, "abbe_number": null, "onset_of_direct_absorption_at_1_per_μm_eV": 3.35, "onset_above_band_gap_eV": 1.26, "onset_of_direct_absorption_at_10_per_μm_eV": 4.62, "direct_absorption_at_589_nm_per_μm": 0, "efficiency_of_an_ideal_solar_cell_0.5_μm_thick_by_direct_absorption_percent": 1.6}, "ground_state": {"method": "r²SCAN+rVV10", "program": "dft", "energy_above_hull_meV_per_atom": 27, "magnetic_order": "none"}, "notes_on_the_results": {"notes": ["Every transition is moved up by 1.24 eV, which makes the least direct gap 2.99 eV, as in HSE06. The band gap in HSE06 is 2.09 eV, and without phonons nothing is absorbed between the two.", "The transition across r²SCAN+rVV10's least direct gap, at a point near k = (0, 0.18, 0), is weak: its Kane energy 2|p|²/m is 0.03 eV, as a mean over polarisations. No transition at that point up to 3.0 eV higher has a mean Kane energy of 1 eV.", "Direct absorption that is under 1 per μm, but can still matter in a thick piece, begins at the least direct gap of 2.99 eV.", "Some polarisation reaches 1 per μm at 3.04 eV, and at 3.81 eV all of them do, a spread of 0.77 eV. The first polarisation lies at 34° from c and the last at 12° from a, 78° apart. In between, the strongest absorption falls back to 1.5 per μm, at 3.52 eV.", "Up to 10 eV, the mean ε₂, smoothed by 0.1 eV, has a peak of 4.9 at 8.1 eV.", "The mean index rises by 0.0408 from 656 to 486 nm, for an Abbe number of 25.2, which doesn't count, since with phonons the crystal would absorb some of that light across its indirect gap.", "Sunlight (AM1.5G) offers 12.7 mA/cm² above the band gap of 2.09 eV, of which a film 500 nm thick on a mirror, with no reflection at its front, absorbs 1.0 by direct transitions. With only the radiative loss of a perfect absorber with that gap, a film's efficiency would be 1.6%. With so indirect a gap a real film also absorbs with a phonon's help, as silicon does, and could be far more efficient.", "The remaining notes are on the crystal's structure and ground state.", "The crystal's strongest bonds, judged by their lengths, formed layers before its relaxation, and now form a three-dimensional network.", "The crystal lies 27 meV per atom above another structure of this formula, a measured one (COD 1007035) in space group P2_1/m."]}, "run_times": {"this_property": ["HSE06 single point with band energies (12 atoms, 147 k-points, bands at 5 k-points): 29 s on 16 vCPUs (AMD EPYC).", "r²SCAN+rVV10 single point with independent-particle optics (12 atoms, 245 k-points, 94 bands, k·p interpolation between the k-points): 22 s on 16 vCPUs (AMD EPYC).", "r²SCAN+rVV10 single point with independent-particle optics (12 atoms, 245 k-points, 1 k-point for the optics, 18 empty bands): 10 s on 16 vCPUs (AMD EPYC).", "Together these used 16 vCPU-minutes."]}}